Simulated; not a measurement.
{"formula": "Ni14PtCu", "space_group": "Amm2", "property": "plasma frequency and Fermi velocity", "method": {"name": "r²SCAN", "program": "The DFT code and BoltzTraP2 26.3.1", "known_error": "In our tests on 28 metals, its plasma frequencies missed the measured ones by 13% in the median and were mostly too high, most of all in the magnets Fe and FeSn, at 1.7 and 2.6 times the measured."}, "notes": ["BoltzTraP2 interpolated the bands from 3848 irreducible k-points. The sums over the Fermi surface are at 300 K, without spin–orbit coupling. The plasma frequency is Drude's, unscreened. All electrons are taken to have one mean free path λ, which isn't calculated. Correlations that make electrons heavier are left out.", "These are the figures of the magnetic order that is given, and can change much with that order.", "The remaining notes are on the crystal's structure and ground state.", "r²SCAN can give a metal moments that are too large, or that the real one lacks, and can choose the wrong order."], "values": {"plasma_frequency_eV": 5.13, "rms_fermi_velocity_1e5_m_per_s": 3.18, "resistivity_times_mean_free_path_1e-16_ohm_m2": 8.51, "lowest_plasma_frequency_eV": 4.77, "highest_plasma_frequency_eV": 5.33, "resistivity_times_mean_free_path_along_best_axis_1e-16_ohm_m2": 7.98, "resistivity_times_mean_free_path_along_worst_axis_1e-16_ohm_m2": 9.77, "spin_polarisation_of_current_percent": 59}, "structure": {"cell": {"a": 8.157, "b": 4.982, "c": 8.649}, "sites": [["Ni", "2a", 0, 0, 0], ["Ni", "2a", 0, 0, 0.4997], ["Ni", "4c", 0.2452, 0, 0.6633], ["Ni", "4c", 0.2471, 0, 0.1651], ["Ni", "4d", 0, 0.2505, 0.2487], ["Ni", "4e", 0.5, 0.2494, 0.582], ["Ni", "8f", 0.2433, 0.2473, 0.4167], ["Pt", "2b", 0.5, 0, 0.8317], ["Cu", "2b", 0.5, 0, 0.3322]], "relaxed_in": "r²SCAN", "starting_structure": "a calculated one from the Alexandria database"}, "ground_state": {"method": "r²SCAN", "program": "dft", "energy_above_hull_meV_per_atom": 39, "magnetic_order": "ferromagnetic"}, "notes_on_the_results": {"notes": ["The plasma frequency is 5.33 eV along c, 5.26 along b and 4.77 along a, with a root mean square of 5.13.", "The resistivity times λ is 7.98 × 10⁻¹⁶ Ω m² along b, 8.00 along c and 9.77 along a, with a harmonic mean of 8.51.", "The mean plasma frequency is 4.57 eV for the majority spin and 2.33 eV for the minority spin, which add in squares. In these sums the two spins have 0.15 and 0.94 states per eV and atom, with root-mean-square velocities of 7.61 and 1.56 × 10⁵ m/s. With one relaxation time, the current's spin polarisation is 59%, in favour of the majority spin."]}, "run_times": {"this_property": ["r²SCAN single point with band energies, 35 runs (16 atoms, 1,296 k-points, spin-polarised): from 2.0 min (bands at 179 k-points) to 7.2 min (bands at 240 k-points) on 16 vCPUs, summing to 2.0 h.", "BoltzTraP2, band interpolation and Boltzmann transport, 4 runs (16 atoms): from 28 s (33 bands, 90 irreducible k-points) to 49 s (34 bands, 1,379 irreducible k-points) on 4 vCPUs (Intel Xeon), summing to 2.5 min.", "BoltzTraP2, band interpolation and Boltzmann transport (16 atoms, 34 bands, 3,848 irreducible k-points): 81 s on 32 vCPUs (AMD EPYC).", "Together these used 33 vCPU-hours."]}}